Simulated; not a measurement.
{"material": "amorphous SiO₂/largely crystalline HfO₂ with an oxide layer of 75% Ag and 25% Be", "family": "dipole layers between amorphous silica and largely crystalline hafnia", "design": {"dopant": "Be", "codopant": "Ag", "share": 75}, "added_cations_1e14_per_cm2": {"Ag": 5.44, "Be": 1.81}, "method": "Learned potentials made this structure. NEP89 quenched the two films, and PET-MAD relaxed them, and then, with every mass set to 25 u, melted the middle of the stack at 5000 K, held it at 3200 K for 4.5 ps, cooled it to 1400 K in 9 ps and then to 100 K, and relaxed it. r²SCAN at 500 eV (PAW, Γ point, dipole correction) then relaxed it for up to 12 steps, towards 0.12 eV/Å. Atoms tagged 0 stayed where the potentials put them, and those tagged 2 moved as one body. The undoped stacks' and crystalline oxides' values were calculated beforehand in the DFT code, with the same PAW files. A threshold shift is the vacuum step of a blank, which is the same stack with a layer of HfO₂, less this stack's.", "check_against_measurements": "This method missed its check: for six elements, differences between mean shifts were 0.32 V off, where 0.25 was allowed and predicting no change gives 0.44. That supports a large change's direction, and not its size. The other quantities are unchecked. No measured shift was compared for Ag. No measured shift was compared for Be.", "limits": "There is no silicon channel, gate metal or fixed charge, and the layer was put at the interface by hand. The potentials have no explicit long-range electrostatics. PET-MAD's energies favour large dipoles more than r²SCAN's do, so it probably exaggerates differences between layers. The slab's free faces can set its gap. The melt's height is fixed by an assumed volume for each oxide, which the added thickness mostly repeats.", "note": "This is one small glass. Its step scatters from glass to glass by 0.6 to 1.2 V, depending on the layer, so only the mean of many is a prediction. A state's shares are as the DFT code divides it among the atoms, and another division would give other shares.", "zero_of_the_shifts": "The blank only adds HfO₂ to HfO₂, which should shift nothing, yet its vacuum step lies 0.26 ± 0.05 V from that of the stack with no layer, for an unknown cause. So the zero of these shifts is unsure by about that much, and those from the blank were mostly more negative than the measured ones.", "threshold_shift_of_all_cells_V": {"mean": -0.872, "standard_error": 0.078, "cells": 122, "mean_from_the_stack_with_no_layer": -0.612}, "r2SCAN": {"vacuum_step_hafnia_less_silica_eV": 0.015, "slab_gap_eV": 2.389, "highest_filled_state_shares": {"O": 0.55, "Si": 0.0, "Hf": 0.02, "Ag": 0.42, "Be": 0.01}, "lowest_empty_state_shares": {"O": 0.39, "Si": 0.02, "Hf": 0.05, "Ag": 0.53, "Be": 0.01}, "threshold_shift_V": -1.021, "largest_force_left_eV_per_angstrom": 0.103, "dopants": {"Ag": {"effective_coordination_number": 2.76, "oxygen_bond_angstrom": 2.277, "share_of_its_oxygens_on_Si": 0.33, "share_of_its_oxygens_on_Hf": 0.8}, "Be": {"effective_coordination_number": 2.94, "oxygen_bond_angstrom": 1.527, "share_of_its_oxygens_on_Si": 0.2, "share_of_its_oxygens_on_Hf": 0.6}}, "Si_O_Si_bridges": 42, "oxygens_on_one_Si": 12, "O_O_bonds": 0}, "structure_from_the_learned_potentials": {"cell_angstrom": [10.5, 10.5, 28.0], "elements": "O Si O Si O O O O O O Si O Si O O O O Si O Si O O O Si O O Si O O O O Si Si Si O O Si O Si O O O O O O O Si Si Si O Si O Si Si O Si O O O O Si O Si Si O O O O O O Si O O Hf O O Hf Hf Hf Hf O Hf O O Hf O Hf Hf Hf Hf O Hf O O O Hf O O Hf Hf O O O O O O O O O O O Hf Hf O O O O O Hf O Hf Hf O Hf Hf O O O Hf O O O O O O O Hf O O O O O O O O Ag O O Ag Be Ag Ag Ag Be Ag O O", "tags": "0111001110100100101001000110011000001110001100011101000001111011111110112112122221121222211112211221122221221212112122212112111222211211111212111111111111111", "positions_angstrom": [[3.092, 1.121, 7.468], [7.286, 10.366, 10.677], [5.449, 5.18, 11.615], [5.716, 10.166, 13.275], [2.183, 6.984, 5.676], [3.866, 6.94, 7.717], [1.905, 2.299, 9.372], [10.124, 7.032, 10.552], [2.731, 0.976, 11.49], [9.058, 6.115, 8.386], [1.943, 10.098, 11.083], [5.565, 9.463, 7.309], [1.804, 0.98, 8.433], [0.512, 4.802, 9.577], [3.583, 2.873, 5.654], [0.832, 9.074, 6.315], [7.456, 1.213, 9.815], [8.568, 6.41, 6.875], [1.732, 10.209, 9.45], [7.041, 9.083, 7.871], [3.903, 4.361, 7.95], [6.064, 0.14, 11.731], [1.005, 6.893, 7.988], [4.42, 4.039, 6.436], [9.868, 6.897, 5.986], [5.576, 5.896, 9.177], [6.845, 4.845, 18.011], [9.535, 0.22, 5.307], [8.294, 2.97, 7.936], [9.197, 0.908, 13.752], [5.892, 8.538, 13.092], [8.001, 0.454, 5.84], [0.483, 0.132, 6.042], [3.167, 1.306, 5.862], [6.786, 10.088, 5.102], [8.024, 4.979, 6.252], [3.842, 4.909, 11.55], [5.101, 9.765, 17.003], [9.038, 6.284, 11.553], [7.524, 7.674, 7.117], [7.779, 2.079, 5.661], [0.487, 0.898, 7.488], [6.96, 9.177, 9.53], [9.591, 4.777, 11.788], [7.997, 10.326, 7.369], [5.934, 3.531, 6.643], [3.774, 6.914, 6.072], [8.07, 2.666, 9.503], [2.405, 2.434, 10.918], [0.566, 10.196, 11.972], [7.532, 3.424, 6.585], [3.246, 5.381, 12.922], [3.947, 5.738, 8.824], [5.308, 9.598, 5.712], [4.627, 8.132, 5.361], [0.841, 7.464, 6.464], [4.285, 0.281, 5.295], [9.509, 2.693, 10.224], [7.072, 3.808, 10.059], [8.557, 9.911, 11.565], [9.66, 10.218, 12.76], [4.343, 5.45, 5.608], [10.495, 6.268, 9.126], [6.466, 5.261, 10.366], [7.614, 6.311, 10.773], [1.166, 3.196, 11.645], [3.705, 3.351, 11.13], [3.201, 5.752, 10.242], [9.645, 9.058, 13.96], [1.712, 0.873, 5.23], [10.471, 3.852, 10.794], [5.636, 5.804, 14.315], [3.747, 3.109, 20.892], [6.964, 7.194, 13.996], [10.207, 8.405, 18.526], [8.948, 8.356, 22.846], [8.553, 10.186, 15.349], [10.244, 3.105, 22.474], [2.333, 8.357, 21.374], [4.996, 3.105, 22.476], [6.468, 10.105, 21.084], [4.498, 0.633, 15.763], [5.16, 8.4, 19.141], [8.997, 6.604, 20.888], [9.094, 10.17, 18.711], [8.947, 1.358, 22.846], [10.244, 6.604, 22.474], [10.246, 10.104, 22.475], [7.581, 1.355, 21.371], [6.481, 8.326, 17.576], [4.782, 2.402, 16.526], [4.019, 2.921, 18.622], [4.876, 7.04, 17.038], [8.996, 10.104, 20.889], [3.698, 8.358, 22.85], [3.809, 6.754, 18.794], [2.49, 1.283, 19.164], [3.698, 4.862, 22.85], [2.332, 4.858, 21.375], [1.236, 4.817, 17.716], [7.386, 6.344, 17.553], [0.889, 4.855, 22.896], [3.698, 1.358, 22.849], [8.948, 4.857, 22.847], [1.219, 6.607, 21.085], [2.682, 4.908, 19.241], [8.998, 3.105, 20.888], [6.141, 8.354, 22.894], [2.404, 3.147, 17.337], [6.47, 3.105, 21.086], [10.336, 4.926, 19.124], [4.996, 10.104, 22.475], [1.158, 1.464, 17.506], [6.628, 0.203, 14.552], [6.14, 1.355, 22.897], [4.263, 0.122, 13.821], [1.219, 3.105, 21.087], [1.219, 10.107, 21.086], [7.582, 4.855, 21.371], [7.902, 1.41, 19.248], [2.331, 1.356, 21.375], [9.238, 6.69, 18.721], [2.629, 8.378, 19.176], [7.581, 8.356, 21.371], [3.955, 10.111, 18.79], [2.482, 6.398, 17.179], [5.283, 4.663, 18.411], [3.747, 10.106, 20.891], [4.995, 6.604, 22.474], [6.468, 6.605, 21.084], [3.748, 6.608, 20.89], [7.803, 4.76, 19.34], [10.252, 6.105, 16.878], [0.89, 8.356, 22.898], [7.598, 3.642, 17.205], [10.424, 3.135, 17.178], [9.053, 3.001, 18.783], [10.133, 0.18, 16.661], [3.409, 7.17, 14.781], [0.89, 1.354, 22.898], [7.719, 10.02, 17.249], [6.14, 4.854, 22.896], [5.007, 1.28, 18.953], [10.368, 1.313, 19.013], [2.74, 0.259, 16.75], [9.012, 4.596, 15.664], [8.677, 6.785, 13.037], [7.822, 8.329, 19.211], [10.36, 7.314, 15.102], [3.596, 6.894, 16.209], [4.718, 8.3, 10.676], [1.393, 8.702, 17.032], [5.354, 4.039, 15.399], [4.091, 6.107, 13.958], [2.108, 8.231, 13.508], [2.715, 8.766, 11.439], [7.516, 8.226, 15.54]]}, "structure_after_r2SCAN": {"cell_angstrom": [10.5, 10.5, 28.0], "elements": "O Si O Si O O O O O O Si O Si O O O O Si O Si O O O Si O O Si O O O O Si Si Si O O Si O Si O O O O O O O Si Si Si O Si O Si Si O Si O O O O Si O Si Si O O O O O O Si O O Hf O O Hf Hf Hf Hf O Hf O O Hf O Hf Hf Hf Hf O Hf O O O Hf O O Hf Hf O O O O O O O O O O O Hf Hf O O O O O Hf O Hf Hf O Hf Hf O O O Hf O O O O O O O Hf O O O O O O O O Ag O O Ag Be Ag Ag Ag Be Ag O O", "tags": "0111001110100100101001000110011000001110001100011101000001111011111110112112122221121222211112211221122221221212112122212112111222211211111212111111111111111", "positions_angstrom": [[3.092, 1.121, 7.468], [7.336, 10.392, 10.601], [5.424, 5.183, 11.592], [5.79, 10.223, 13.169], [2.183, 6.984, 5.676], [3.866, 6.94, 7.717], [1.881, 2.298, 9.367], [10.134, 7.014, 10.54], [2.789, 0.977, 11.429], [9.058, 6.115, 8.386], [2.059, 10.069, 11.03], [5.565, 9.463, 7.309], [1.804, 0.98, 8.433], [0.504, 4.774, 9.56], [3.583, 2.873, 5.654], [0.832, 9.074, 6.315], [7.453, 1.211, 9.702], [8.568, 6.41, 6.875], [1.797, 10.184, 9.408], [7.041, 9.083, 7.871], [3.903, 4.361, 7.95], [6.147, 0.227, 11.65], [1.005, 6.893, 7.988], [4.42, 4.039, 6.436], [9.868, 6.897, 5.986], [5.58, 5.881, 9.159], [7.005, 4.93, 17.8], [9.535, 0.22, 5.307], [8.294, 2.97, 7.936], [9.29, 0.956, 13.569], [6.008, 8.608, 12.954], [8.001, 0.454, 5.84], [0.483, 0.132, 6.042], [3.167, 1.306, 5.862], [6.786, 10.088, 5.102], [8.024, 4.979, 6.252], [3.813, 4.941, 11.54], [5.251, 9.868, 16.847], [9.046, 6.265, 11.533], [7.524, 7.674, 7.117], [7.779, 2.079, 5.661], [0.487, 0.898, 7.488], [6.964, 9.162, 9.516], [9.585, 4.755, 11.767], [7.997, 10.326, 7.369], [5.934, 3.531, 6.643], [3.774, 6.914, 6.072], [8.067, 2.672, 9.494], [2.404, 2.434, 10.905], [0.67, 10.137, 11.9], [7.532, 3.424, 6.585], [3.21, 5.438, 12.9], [3.947, 5.738, 8.824], [5.308, 9.598, 5.712], [4.627, 8.132, 5.361], [0.841, 7.464, 6.464], [4.285, 0.281, 5.295], [9.502, 2.666, 10.22], [7.065, 3.796, 10.071], [8.659, 9.949, 11.401], [9.733, 10.237, 12.618], [4.343, 5.45, 5.608], [10.499, 6.251, 9.119], [6.457, 5.254, 10.362], [7.617, 6.292, 10.761], [1.15, 3.16, 11.646], [3.676, 3.382, 11.127], [3.182, 5.766, 10.223], [9.673, 9.078, 13.799], [1.712, 0.873, 5.23], [10.467, 3.825, 10.783], [5.604, 5.903, 14.198], [3.914, 3.19, 20.69], [6.981, 7.247, 13.922], [10.364, 8.478, 18.321], [9.114, 8.436, 22.644], [8.654, 10.268, 15.209], [10.411, 3.185, 22.272], [2.5, 8.438, 21.172], [5.163, 3.186, 22.274], [6.635, 10.186, 20.882], [4.625, 0.713, 15.61], [5.31, 8.472, 18.977], [9.164, 6.685, 20.686], [9.266, 10.244, 18.528], [9.114, 1.438, 22.644], [10.411, 6.685, 22.272], [10.412, 10.185, 22.273], [7.748, 1.436, 21.169], [6.622, 8.42, 17.422], [4.931, 2.474, 16.36], [4.169, 3.007, 18.441], [5.01, 7.172, 16.831], [9.163, 10.185, 20.687], [3.865, 8.439, 22.648], [3.95, 6.84, 18.587], [2.65, 1.369, 18.966], [3.865, 4.942, 22.648], [2.499, 4.939, 21.173], [1.389, 4.894, 17.521], [7.53, 6.427, 17.337], [1.055, 4.936, 22.694], [3.865, 1.439, 22.647], [9.115, 4.937, 22.645], [1.386, 6.688, 20.883], [2.844, 4.993, 19.037], [9.165, 3.186, 20.686], [6.308, 8.435, 22.692], [2.555, 3.223, 17.14], [6.636, 3.185, 20.884], [10.508, 5.005, 18.942], [5.162, 10.185, 22.273], [1.312, 1.547, 17.313], [6.704, 0.28, 14.428], [6.307, 1.436, 22.695], [4.333, 0.176, 13.679], [1.386, 3.186, 20.885], [1.386, 10.188, 20.884], [7.749, 4.936, 21.169], [8.066, 1.495, 19.039], [2.498, 1.437, 21.173], [9.395, 6.762, 18.529], [2.774, 8.46, 18.958], [7.748, 8.436, 21.169], [4.105, 10.197, 18.613], [2.638, 6.462, 16.946], [5.441, 4.758, 18.203], [3.914, 10.187, 20.689], [5.162, 6.685, 22.272], [6.635, 6.685, 20.882], [3.914, 6.689, 20.688], [7.961, 4.846, 19.129], [10.374, 6.148, 16.703], [1.057, 8.436, 22.696], [7.752, 3.728, 16.995], [10.57, 3.219, 16.978], [9.2, 3.075, 18.584], [10.26, 0.267, 16.454], [3.54, 7.44, 14.586], [1.057, 1.435, 22.696], [7.856, 10.113, 17.091], [6.307, 4.935, 22.694], [5.155, 1.368, 18.772], [10.532, 1.389, 18.818], [2.866, 0.332, 16.559], [9.181, 4.569, 15.403], [8.697, 6.764, 13.014], [7.984, 8.399, 19.019], [10.301, 7.382, 15.008], [3.728, 7.071, 16.01], [4.801, 8.384, 10.574], [1.544, 8.762, 16.763], [5.396, 4.129, 15.242], [4.091, 6.268, 13.828], [2.003, 8.534, 13.62], [2.859, 8.768, 11.426], [7.593, 8.322, 15.396]]}, "run_times": ["melt and quench of 2 cells with the learned potential PET-MAD, 64 runs (157 atoms): 2,013 to 5,368 s each on 4 vCPUs (AMD EPYC, Intel Xeon).", "r²SCAN relaxation, 124 runs (157 atoms): 107 to 749 s each on 16 vCPUs (AMD EPYC, Intel Xeon).", "HSE06 single point, 4 runs (157 atoms): 592 to 692 s each on 16 vCPUs (AMD EPYC)."]}